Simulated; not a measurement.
{"formula": "InCrO3", "space_group": "R-3", "property": "effective masses", "method": {"name": "r²SCAN+U without spin–orbit coupling or phonons, as the bare bands' conductivity masses, averaged over each edge's carriers at 300 K", "program": "The DFT code and BoltzTraP2 26.3.1", "known_error": "We have no test on magnets, whose masses depend strongly on the functional and the U."}, "notes": ["A carrier's mass is the harmonic mean over directions.", "The distance to the next band is the least at one k-point, among the states within 0.1 eV of the edge.", "A density-of-states mass is that of one band with both spins which would hold as many carriers.", "Spin–orbit coupling on its heavy atoms can change the masses markedly.", "The moments are held in their order, which a real crystal may have lost at 300 K. Another order, even of nearly the same energy, can halve or double a heavy mass.", "These masses can depend strongly on the U, and with the same U two codes differed by a quarter in one of our tests. Real carriers in such a crystal may hop as small polarons, which are left out.", "Coordinates of k are in the reciprocal axes of the conventional cell.", "The remaining notes are on the crystal's structure and ground state.", "In our tests on oxides, the gap in r²SCAN with a U missed measured ones by 0.5 eV on average, and was about as often too wide as too narrow.", "r²SCAN+U can choose the wrong magnetic order, or give one to a crystal that really has none."], "caution": "The crystal's structure or ground state is in some doubt; see the notes after the results.", "structure": {"cell": {"a": 5.242, "c": 14.137}, "sites": [["In", "6c", 0, 0, 0.1371], ["Cr", "6c", 0, 0, 0.3445], ["O", "18f", 0.0219, 0.3091, 0.255]], "relaxed_in": "r²SCAN+U (U = 1 eV on Cr)", "starting_structure": "a calculated one from the Alexandria database"}, "values": {"electron_mass_mₑ": 0.37, "electron_density_of_states_mass_mₑ": 0.23, "effective_density_of_conduction_states_at_300_K_per_cm3": 2.7e+18, "conduction_bottom_at": "Γ", "distance_to_the_next_conduction_band_of_its_spin_eV": 1.19, "distance_to_the_conduction_bottom_of_the_other_spin_eV": 0.13, "hole_mass_mₑ": 2.4, "hole_masses_by_direction_mₑ": {"in the ab plane": 2.1, "along c": 3.1}, "hole_density_of_states_mass_mₑ": 4.7, "effective_density_of_valence_states_at_300_K_per_cm3": 2.6e+20, "valence_top_at": "near k = (0.34, 0.04, 1)", "distance_to_the_next_valence_band_of_its_spin_eV": 0.13, "distance_to_the_valence_top_of_the_other_spin_eV": 1.48}, "ground_state": {"method": "r²SCAN+U", "program": "dft", "energy_above_hull_meV_per_atom": 42, "magnetic_order": "ferromagnetic", "kind_of_order_is_decided_in_this_method": false}, "notes_on_the_results": {"notes": ["The remaining notes are on the crystal's structure and ground state.", "The magnetic order is undecided, since the lowest states are too close to rank with confidence.", "The gap depends on the order: in r²SCAN+U and on the same k-points, another state, with opposed spins and no net moment, has a gap that is 0.29 eV wider."]}, "run_times": {"this_property": ["r²SCAN+U single point with band energies, 6 runs (10 atoms, 8×8×8 k-mesh, spin-polarised): from 5 s (bands at 1 k-point) to 27 s (bands at 320 k-points) on 16 vCPUs (AMD EPYC), summing to 91 s.", "BoltzTraP2, band interpolation and Boltzmann transport (10 atoms, 5 bands, 593 irreducible k-points): 10 s on 4 vCPUs (AMD EPYC).", "Together these used 25 vCPU-minutes."]}}